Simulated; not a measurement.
{"formula": "Cu2SiS3", "space_group": "Cmc2_1", "property": "a calculation that gave no result", "of": {"calculation": "a search for hops corrected by DFT", "settings": {"ion": "Cu", "by": "interstitial", "directions": 3}}, "method": {"name": "a search for hops corrected by DFT, for the crystal as relaxed in r²SCAN", "program": "UPET 0.3.1, and the DFT code"}, "notes": ["The remaining notes are on the crystal's structure and ground state.", "r²SCAN puts Cu's and Ag's filled d levels too high, so such a compound's gap is typically 0.6 to 1.1 eV too narrow, and can close."], "structure": {"cell": {"a": 10.912, "b": 6.351, "c": 6.043}, "sites": [["Cu", "8b", 0.1614, 0.1638, 0], ["Si", "4a", 0, 0.3309, 0.471], ["S", "4a", 0, 0.3448, 0.8429], ["S", "8b", 0.1616, 0.177, 0.375]], "relaxed_in": "r²SCAN", "starting_structure": "a calculated one from the Materials Project"}, "ground_state": {"method": "r²SCAN", "program": "dft", "energy_above_hull_meV_per_atom": 8, "magnetic_order": "none"}, "notes_on_the_results": {"notes": ["No barrier is given for interstitial Cu in all three directions, since one candidate hop's saddle wasn't reached or wasn't sought, and the learned potential's rough energy halfway along it leaves open that this hop gives a lower path. The search ran in the learned potential PET-MAD, in a supercell of 48 atoms that repeats every 8.8 Å, with the crystal's lattice held. The interstitial is made by adding Cu⁺, against a uniform background charge. As the potential relaxes it, without DFT, the interstitial can rest in several forms. Form A is at (0.23, 0.14, 0.70), with 3 S at 2.18 to 2.45 Å, 1 more S at 3.03 Å and 2 Si at 3.19 to 3.50 Å. Form B, which is 0.10 eV higher, is a pair of Cu atoms 2.41 Å apart that share one Cu site. Form C, which is 0.17 eV higher, is at (0.00, 0.00, 0.24), with 3 S at 2.34 to 2.38 Å and 2 Si at 2.61 to 2.67 Å. Form D, which is 0.23 eV higher, is at (0.19, 0.49, 0.23), with 3 S at 2.31 to 2.42 Å and 2 Si at 2.82 to 2.88 Å. In r²SCAN, with the potential's correction for the cell's size, form A is the lowest, and form C is 0.08 eV higher, form B is 0.08 eV higher and form D is 0.14 eV higher. Energies are counted from the interstitial's lowest form, and the potential's values, with the same correction for the cell's size, are in brackets. Those values, all of the potential's other figures below and the lengths of the hops come from structures that the potential relaxed and DFT didn't. The interstitial's hops calculated in r²SCAN are one from form A to form B, of 1.25 Å, with its saddle at 0.10 eV (0.12); one from form A to form A, in which 2 atoms move together, by 2.08 and 1.99 Å, at 0.11 eV (0.17); one from form B to form B, in which 3 atoms move together, by 1.47, 1.31 and 1.25 Å, at 0.13 eV (0.17); one from form A to form D, in which 2 atoms move together, by 2.53 and 2.39 Å, at 0.14 eV (0.25); one from form A to form B, in which 2 atoms move together, by 1.47 and 1.21 Å, at 0.14 eV (0.16); one from form A to form B, in which 3 atoms move together, by 2.51, 2.08 and 1.47 Å, at 0.14 eV (0.18); one from form C to form D, in which 2 atoms move together, by 2.53 and 2.49 Å, at 0.18 eV (0.28); one from form C to form D, of 3.39 Å along a, at 0.18 eV (0.28); one from form B to form D, in which 2 atoms move together, by 3.13 and 1.47 Å, at 0.22 eV (0.24). For the form that is 0.14 eV higher and the saddle at 0.14 eV, DFT's energy is that of a structure which the potential relaxed and DFT didn't. The potential's own energies, on structures that it relaxed and DFT didn't, give 0.28 eV. Taken as they stand, DFT's give a path in all three directions at 0.18 eV, which includes −0.01 eV for the cell's size, from structures that the potential relaxed and DFT didn't. That figure fails a check, so it may be far off, and doesn't count as a value. DFT starts each form from the potential's structure, and can relax it into another, so two forms with one energy in DFT may have become the same. In the supercell the potential has 0.17 eV for the saddle that limits its own easiest path, and on the same structures, with no atom moved, a second potential, PET-OMat, has 0.16 eV."]}, "run_times": {"this_calculation": ["The learned potential PET-MAD, relaxations and nudged elastic bands for an interstitial's hops, then single points of the smaller cell in PET-OMat (49 atoms, at least 32 paths, minima and saddles relaxed again with 289 atoms): 20 min on 16 vCPUs (AMD EPYC).", "The learned potential PET-MAD, finite-difference Hessian to precondition DFT's steps, 13 runs (49 atoms): 30 to 49 s each on 4 vCPUs, summing to 8.7 min.", "r²SCAN single point, 24 runs (49 atoms, 1 k-point, charged cell): 12 to 37 s each on 4 vCPUs, summing to 7.5 min.", "Together these used 6.5 vCPU-hours."]}}